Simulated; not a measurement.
{"formula": "CsMnUS3", "space_group": "Cmcm", "property": "band gap", "method": {"name": "HSE06, without phonons or spin–orbit coupling", "program": "dft", "known_error": "In our tests HSE06 and r²SCAN disagreed on which magnets are half-metals, as on Co₂MnSi and Co₂FeSi, and we have no test of one spin's gap against measurement."}, "notes": ["HSE06 exaggerates a metal's splitting of the spins, and can make a half-metal of one that really has no such gap, or no moments.", "The calculation keeps the crystal's symmetry, so it could miss a gap that needs orbitals or charges to order, or atoms to pair.", "The remaining notes are on the crystal's structure and ground state.", "A partly filled 5f shell has several states in r²SCAN, and a calculation can end in one that is up to 0.1 eV per atom above the lowest, with another gap and another ranking of the magnetic orders.", "The ground state's moments on uranium are the spins alone, without the orbital moments that spin–orbit coupling brings. The real moments on uranium, and their order, may be quite different, or they may vanish.", "r²SCAN puts the filled 5f levels of uranium too high and the empty ones too low, which can close a gap, and then makes its magnetic order unreliable.", "Without a U, r²SCAN+rVV10 can turn an insulating sulfide or selenide with moments into a metal, as r²SCAN did GaV₄S₈ in our tests, though most such metals had no gap in HSE06 either.", "r²SCAN+rVV10 can give a metal moments that are too large, or that the real one lacks, and can choose the wrong order."], "caution": "The crystal's structure or ground state is in some doubt; see the notes after the results.", "structure": {"cell": {"a": 4.028, "b": 15.285, "c": 10.663}, "sites": [["Cs", "4c", 0, 0.2643, 0.25], ["Mn", "4c", 0, 0.5413, 0.25], ["U", "4a", 0, 0, 0], ["S", "4c", 0, 0.9519, 0.25], ["S", "8f", 0, 0.3813, 0.5591]], "relaxed_in": "r²SCAN+rVV10", "starting_structure": "a calculated one from the Open Quantum Materials Database"}, "values": {"band_gap_eV": 0.0, "gap_of_one_spin_eV": 3.5}, "ground_state": {"method": "r²SCAN+rVV10", "program": "dft", "energy_above_hull_meV_per_atom": 3, "band_gap_eV": 0.0, "band_gap_with_spin_orbit_eV": 0.0, "magnetic_order": "ferrimagnetic", "kind_of_order_is_decided_in_this_method": false}, "notes_on_the_results": {"notes": ["It is a half-metal in HSE06: the majority spin has a gap of 3.50 eV, with the Fermi level about 2.3 eV above the gap's lower edge.", "In r²SCAN+rVV10 it is a half-metal too.", "The remaining notes are on the crystal's structure and ground state.", "The magnetic order is undecided, since the lowest states are too close to rank with confidence."]}, "run_times": {"this_property": ["HSE06 single point with band energies (12 atoms, 81 k-points, bands at 10 k-points, spin-polarised): 18 min on 16 vCPUs (Intel Xeon).", "HSE06 single point with band energies, 3 runs (12 atoms, 81 k-points, bands at 10 k-points, spin-polarised): 7.9 to 10 min each on 32 vCPUs (Intel Xeon), summing to 26 min.", "PBEsol+U single point, 3 runs (12 atoms, 10 k-points, spin-polarised): 14 to 76 s each on 4 vCPUs (Intel Xeon), summing to 2.1 min.", "PBEsol+U search for the lowest filling of the orbitals (12 atoms, 10 k-points, spin-polarised, light settings): 1.7 min on 4 vCPUs (Intel Xeon).", "Together these used 19 vCPU-hours."]}}